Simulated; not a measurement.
{"material": "Y3Zn11", "space_group": "Immm (71)", "method": "Plane-wave PAW DFT in our DFT code, on a perfect, fully ordered crystal, which may really be disordered, or stable only at another pressure or temperature. The main method, r²SCAN, relaxed it at 0 K within its space group, and searched its primitive cell for a lower electronic or magnetic state. Its Fermi surface is in r²SCAN, PBEsol, LAK (the meta-GGA of Lebeda, Aschebrock and Kümmel), HSE06 and r²SCAN with spin–orbit coupling, all from that structure and any moments, with no further search. Spin–orbit coupling is left out unless it's named. The interpolated bands were cut into sheets at a row of energies, for a thermal mean at 295 K, and Chambers's formula was summed over the electrons' semiclassical orbits on them, without magnetic breakdown. Except in any section on phonons, the scattering isn't calculated. Every state is assumed to have either the same mean free path λ or the same relaxation time, whose size then cancels from the weak-field Hall coefficient. In r²SCAN, PBEsol, LAK, HSE06 and r²SCAN with spin–orbit coupling the sheets are the program's coarser ones, since the run with the usual ones failed. The Hall tensors for assumed scattering in r²SCAN, PBEsol, LAK, HSE06 and r²SCAN with spin–orbit coupling, at 295 K, and any bands' parts of them, come instead from further runs, in which our own code summed the weak-field limit of Chambers's formula over the sheets' triangles, with no orbits. Those sheets were cut at the usual accuracy.", "definitions": "The Hall tensor R is that of E = (R B) × J, and is negative for electrons. Its mean is a third of its trace. The Hall density is 1/|eR|, from that mean, and counts the carriers only for a single round pocket. ρλ is the resistivity times an equal path, and its mean is that of the mean conductivity. The Hall mobility is the size of the mean R over the mean resistivity, so in an anisotropic metal it mixes directions. It's left out where the anisotropy is extreme, or puts it above the mobility for every choice of axes. The ballistic conductance is per area of the named plane. x lies along a, y in the plane of a and b, and z at right angles to both.", "tests": "Our tests, as shares of a Hall tensor's largest component (or of 0.5e-10 m³/C, if that is more), for assumed scattering: in the main method, finer meshes and sheets moved about 4,000 metals' tensors at 0 K by a median 0.3%, about one in 100 by over 10%, and the worst by 56%. Our own sum over the triangles stands in for the orbits where the usual sheets failed, where ρλ differs over tenfold between directions, or where the tensors at 0 and 295 K lie very far apart. In PBEsol, VASP with BoltzTraP2 repeated 131 cells of up to 8 atoms within a median 2.5% for equal paths and 5% for equal times, though a tenth were over about 20% off, and the worst 73%. The finer settings moved the mean transverse magnetoresistance at 100 T nm by a median 0.3% of itself and up to 20%, where it's over 0.001%. HSE06's k-mesh is twice as coarse as the others', and neither it nor the phonons' meshes were tested.", "lab_check": "Our Hall coefficients missed their lab check, which was fixed beforehand for equal paths. In 15 nonmagnetic compounds at room temperature, two of them silicides and none an aluminide, the main method's differed from the measured ones by a median 59%, with one sign wrong, and 5 of 14 elements' signs were wrong too. For equal times the compounds' differed by 57%, with no sign wrong. With the phonons' own scattering they differed by 39%, with no sign wrong, in the 14 that gave a value. Most of the measurements are of films or were read off figures, and three doubtful ones were left out. Other studies of three of our worst misses, which we looked for only afterwards, differ from those used by up to tenfold and lie nearer to ours, so these figures may overstate our errors up to twofold.", "series": ["The Y–Zn system: Hall coefficients"], "doubts": ["Some of these results are doubtful; see the notes after them."], "with_the_phonons'_scattering": "Its phonons weren't calculated, so its stability is unchecked too.", "Hall_coefficient_at_295_K_for_assumed_scattering_1e-10_m3_C": {"r²SCAN": {"equal_mean_free_paths": {"field along a": 4.08, "field along b": 0.117, "field along c": 0.737, "mean": 1.65}, "equal_relaxation_times": {"field along a": 1.36, "field along b": -0.24, "field along c": 1.82, "mean": 0.981}}, "PBEsol": {"equal_mean_free_paths": {"field along a": 4.46, "field along b": 0.543, "field along c": 0.634, "mean": 1.88}, "equal_relaxation_times": {"field along a": 1.97, "field along b": 0.357, "field along c": 2.44, "mean": 1.59}}, "LAK": {"equal_mean_free_paths": {"field along a": 4.89, "field along b": -0.249, "field along c": 0.896, "mean": 1.85}, "equal_relaxation_times": {"field along a": 1.6, "field along b": -0.526, "field along c": 1.79, "mean": 0.954}}, "HSE06": {"equal_mean_free_paths": {"field along a": 5.79, "field along b": -0.356, "field along c": 0.885, "mean": 2.11}, "equal_relaxation_times": {"field along a": 2.22, "field along b": -0.477, "field along c": 1.75, "mean": 1.16}}, "r²SCAN with spin–orbit coupling": {"equal_mean_free_paths": {"field along a": 4.02, "field along b": 0.083, "field along c": 0.67, "mean": 1.59}, "equal_relaxation_times": {"field along a": 1.27, "field along b": -0.255, "field along c": 1.77, "mean": 0.931}}}, "its_mean_for_equal_paths": {"sign": "All 5 methods with a value have it positive, though they share that assumption.", "range_across_methods_1e-10_m3_C": 0.52, "as_percent_of_their_mean_size": 29.0}, "from_that_mean": {"r²SCAN": {"sign": "as of holes", "Hall_density_1e22_per_cm3": 3.79, "Hall_density_per_atom": 0.661, "Hall_mobility_for_each_nm_of_path_cm2_V_s": 1.03}, "PBEsol": {"sign": "as of holes", "Hall_density_1e22_per_cm3": 3.32, "Hall_density_per_atom": 0.579, "Hall_mobility_for_each_nm_of_path_cm2_V_s": 1.19}, "LAK": {"sign": "as of holes", "Hall_density_1e22_per_cm3": 3.38, "Hall_density_per_atom": 0.589, "Hall_mobility_for_each_nm_of_path_cm2_V_s": 1.13}, "HSE06": {"sign": "as of holes", "Hall_density_1e22_per_cm3": 2.96, "Hall_density_per_atom": 0.516, "Hall_mobility_for_each_nm_of_path_cm2_V_s": 1.31}, "r²SCAN with spin–orbit coupling": {"sign": "as of holes", "Hall_density_1e22_per_cm3": 3.92, "Hall_density_per_atom": 0.684, "Hall_mobility_for_each_nm_of_path_cm2_V_s": 0.994}}, "by_band_in_r²SCAN_for_equal_paths": {"about": "The bands near the Fermi level, upwards in energy, but for those with next to no part. Two that a screw axis sticks together on a face of the zone count as one.", "bands": [{"percent_of_the_conductivity": 0.1, "part_of_the_mean_Hall_coefficient_1e-10_m3_C": 0.082}, {"percent_of_the_conductivity": 17.6, "part_of_the_mean_Hall_coefficient_1e-10_m3_C": 2.75}, {"percent_of_the_conductivity": 25.2, "part_of_the_mean_Hall_coefficient_1e-10_m3_C": 0.6}, {"percent_of_the_conductivity": 28.0, "part_of_the_mean_Hall_coefficient_1e-10_m3_C": -0.177}, {"percent_of_the_conductivity": 20.9, "part_of_the_mean_Hall_coefficient_1e-10_m3_C": -0.132}, {"percent_of_the_conductivity": 8.2, "part_of_the_mean_Hall_coefficient_1e-10_m3_C": -1.48}]}, "magnetoresistance": {"about": "The rise of the resistivity in a field, in % and to no finer than 0.001, for equal paths. It depends only on the field times the path. A mean is over fields and currents along x, y and z. These values have no lab check.", "transverse_mean": {"r²SCAN": {"100 T nm": 3.6, "1000 T nm": 82.0}, "PBEsol": {"100 T nm": 3.9, "1000 T nm": 86.0}, "LAK": {"100 T nm": 3.4, "1000 T nm": 78.0}, "HSE06": {"100 T nm": 3.4, "1000 T nm": 80.0}, "r²SCAN with spin–orbit coupling": {"100 T nm": 3.6, "1000 T nm": 82.0}}, "longitudinal_mean": {"r²SCAN": {"100 T nm": 1.6, "1000 T nm": 27.0}, "PBEsol": {"100 T nm": 1.7, "1000 T nm": 29.0}, "LAK": {"100 T nm": 1.4, "1000 T nm": 26.0}, "HSE06": {"100 T nm": 1.4, "1000 T nm": 25.0}, "r²SCAN with spin–orbit coupling": {"100 T nm": 1.5, "1000 T nm": 27.0}}, "in_r²SCAN_at_100_T_nm": {"field along x": {"current along x": 0.86, "current along y": 4.7, "current along z": 3.4}, "field along y": {"current along x": 2.6, "current along y": 2.1, "current along z": 4.0}, "field along z": {"current along x": 2.0, "current along y": 5.2, "current along z": 1.7}}}, "Fermi_surface": {"r²SCAN": {"rho_lambda_1e-16_ohm_m2": {"along a": 11.5, "along b": 21.1, "along c": 18.8, "mean": 16.0}, "mean_speed_1e5_m_s": 5.8, "ballistic_conductance_1e15_S_m2": {"(001)": 0.41, "(100)": 0.57, "(010)": 0.386, "(110)": 0.547, "(101)": 0.56, "(011)": 0.41, "(111)": 0.539}}, "PBEsol": {"rho_lambda_1e-16_ohm_m2": {"along a": 11.2, "along b": 20.9, "along c": 18.5, "mean": 15.7}, "mean_speed_1e5_m_s": 5.35, "ballistic_conductance_1e15_S_m2": {"(001)": 0.421, "(100)": 0.582, "(010)": 0.389, "(110)": 0.558, "(101)": 0.572, "(011)": 0.416, "(111)": 0.549}}, "LAK": {"rho_lambda_1e-16_ohm_m2": {"along a": 11.8, "along b": 21.7, "along c": 18.9, "mean": 16.3}, "mean_speed_1e5_m_s": 5.89, "ballistic_conductance_1e15_S_m2": {"(001)": 0.404, "(100)": 0.556, "(010)": 0.375, "(110)": 0.534, "(101)": 0.547, "(011)": 0.401, "(111)": 0.527}}, "HSE06": {"rho_lambda_1e-16_ohm_m2": {"along a": 11.7, "along b": 21.0, "along c": 18.9, "mean": 16.1}, "mean_speed_1e5_m_s": 6.53, "ballistic_conductance_1e15_S_m2": {"(001)": 0.407, "(100)": 0.561, "(010)": 0.384, "(110)": 0.54, "(101)": 0.552, "(011)": 0.409, "(111)": 0.532}}, "r²SCAN with spin–orbit coupling": {"rho_lambda_1e-16_ohm_m2": {"along a": 11.5, "along b": 21.1, "along c": 18.8, "mean": 16.0}, "mean_speed_1e5_m_s": 5.8, "ballistic_conductance_1e15_S_m2": {"(001)": 0.41, "(100)": 0.569, "(010)": 0.385, "(110)": 0.546, "(101)": 0.559, "(011)": 0.409, "(111)": 0.538}}}, "at_0_K": {"Hall_coefficient_1e-10_m3_C": {"r²SCAN": {"equal_mean_free_paths": {"field along a": 7.46, "field along b": 0.385, "field along c": 1.61, "mean": 3.15}, "equal_relaxation_times": {"field along a": 2.37, "field along b": -0.238, "field along c": 1.95, "mean": 1.36}}}, "largest_change_of_a_component_with_finer_meshes_and_sheets_in_r²SCAN": {"equal_mean_free_paths": {"1e-10_m3_C": 0.021, "percent_of_the_largest_component": 0.3}, "equal_relaxation_times": {"1e-10_m3_C": 0.003, "percent_of_the_largest_component": 0.1}}}, "copper_calculated_likewise": {"Hall_coefficient_at_295_K_1e-10_m3_C": {"with_the_phonons'_scattering": {"r²SCAN": -0.399, "PBEsol": -0.389, "RPBE": -0.477}, "equal_mean_free_paths": {"r²SCAN": -0.357, "PBEsol": -0.358, "LAK": -0.35, "HSE06": -0.375}, "equal_relaxation_times": {"r²SCAN": -0.452, "PBEsol": -0.453, "LAK": -0.444, "HSE06": -0.472}}, "transverse_magnetoresistance_at_100_T_nm_percent": {"r²SCAN": 0.027, "PBEsol": 0.027, "LAK": 0.027, "HSE06": 0.028}}, "structure_in_r²SCAN": {"conventional_cell": {"lengths_A": [4.3217, 8.8249, 12.7975], "angles_deg": [90.0, 90.0, 90.0]}, "primitive_vectors_A": [[-2.1608, 4.4125, 6.3987], [2.1608, -4.4125, 6.3987], [2.1608, 4.4125, -6.3987]], "fractional_sites": [["Y", 0.0, 0.0, 0.0], ["Y", 0.2943, 0.2943, 0.0], ["Y", 0.7057, 0.7057, 0.0], ["Zn", 0.5, 0.0, 0.5], ["Zn", 0.685, 0.5, 0.185], ["Zn", 0.315, 0.5, 0.815], ["Zn", 0.4203, 0.1387, 0.2815], ["Zn", 0.8572, 0.1387, 0.7185], ["Zn", 0.1428, 0.8613, 0.2815], ["Zn", 0.5797, 0.8613, 0.7185], ["Zn", 0.7029, 0.3425, 0.3603], ["Zn", 0.9822, 0.3425, 0.6397], ["Zn", 0.0178, 0.6575, 0.3603], ["Zn", 0.2971, 0.6575, 0.6397]]}, "notes_on_the_results": {"doubts": ["For a field along at least one axis, the Hall coefficient's sign depends on the scattering."]}, "run_times": ["relaxation of the crystal in our DFT code, with no result as it ran out of memory: 723 s on 32 vCPUs (AMD EPYC).", "relaxation of the crystal in our DFT code, with no result as it ran out of memory: 1,766 s on 60 vCPUs (Intel Xeon).", "r²SCAN relaxation of the crystal, with a search for lower electronic states, in our DFT code (14 atoms): 210 s on 32 vCPUs (Intel Xeon).", "r²SCAN Fermi sheets at 295 K, with their orbits in a magnetic field, in our DFT code, in which at least one calculation stopped for want of memory: 269 s on 16 vCPUs (AMD EPYC).", "r²SCAN Fermi sheets at 295 K, with their orbits in a magnetic field, in our DFT code (14 atoms): 159 s on 16 vCPUs (AMD EPYC).", "r²SCAN Fermi sheets at 0 K, with their orbits in a magnetic field, in our DFT code, 2 runs (14 atoms): 121 to 340 s each on 16 vCPUs (AMD EPYC, Intel Xeon).", "PBEsol Fermi sheets at 295 K, with their orbits in a magnetic field, in our DFT code, in which at least one calculation stopped for want of memory: 224 s on 16 vCPUs (AMD EPYC).", "PBEsol Fermi sheets at 295 K, with their orbits in a magnetic field, in our DFT code (14 atoms): 93 s on 16 vCPUs (AMD EPYC).", "LAK Fermi sheets at 295 K, with their orbits in a magnetic field, in our DFT code, in which at least one calculation stopped for want of memory: 310 s on 16 vCPUs (Intel Xeon).", "LAK Fermi sheets at 295 K, with their orbits in a magnetic field, in our DFT code (14 atoms): 260 s on 16 vCPUs (Intel Xeon).", "HSE06 Fermi sheets at 295 K, with their orbits in a magnetic field, in our DFT code, in which at least one calculation stopped for want of memory: 493 s on 16 vCPUs (Intel Xeon).", "HSE06 Fermi sheets at 295 K, with their orbits in a magnetic field, in our DFT code (14 atoms): 292 s on 16 vCPUs (AMD EPYC 9755).", "r²SCAN with spin–orbit coupling Fermi sheets at 295 K, with their orbits in a magnetic field, in our DFT code, in which at least one calculation stopped for want of memory, 2 runs: 160 to 253 s each on 16 vCPUs (AMD EPYC).", "r²SCAN with spin–orbit coupling Fermi sheets at 295 K, with their orbits in a magnetic field, in our DFT code (14 atoms): 441 s on 32 vCPUs (Intel Xeon).", "r²SCAN Fermi sheets at 295 K, for the sum over their triangles, in our DFT code (14 atoms): 1,177 s on 16 vCPUs (AMD EPYC).", "PBEsol Fermi sheets at 295 K, for the sum over their triangles, in our DFT code (14 atoms): 906 s on 16 vCPUs (AMD EPYC).", "LAK Fermi sheets at 295 K, for the sum over their triangles, in our DFT code (14 atoms): 1,487 s on 16 vCPUs (AMD EPYC 9755).", "HSE06 Fermi sheets at 295 K, for the sum over their triangles, in our DFT code (14 atoms): 3,008 s on 16 vCPUs (Intel Xeon).", "r²SCAN with spin–orbit coupling Fermi sheets at 295 K, for the sum over their triangles, in our DFT code, in which at least one calculation stopped for want of memory: 247 s on 16 vCPUs (AMD EPYC 9755).", "r²SCAN with spin–orbit coupling Fermi sheets at 295 K, for the sum over their triangles, in our DFT code (14 atoms): 3,757 s on 32 vCPUs (Intel Xeon)."]}